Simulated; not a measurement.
{"formula": "SrFe(PO4)2", "space_group": "P-1", "property": "magnetic ground state among collinear orders", "method": {"name": "r²SCAN+U (U = 2.5 eV on Fe)", "program": "dft", "known_error": "On oxides and halides with a U in our tests, it told rightly whether a magnet has a net moment or is an antiferromagnet in 158 of 184, missed measured ordered moments by 0.3 μB on average, and gave an order to 10 of 11 that really have none. Its competing phases and elements may have used any of our builds. Put on one zero, their energies agreed within 0.13 meV per atom in nine of ten, but about one magnetic run in fifty ended in another state."}, "notes": ["The moments are spins alone, and a site's is that within a sphere whose radius is about 0.4 of its atom's shortest bond.", "A label such as O1 counts that element's sites, in the structure's order.", "In our tests on oxides, the gap in r²SCAN with a U missed measured ones by 0.5 eV on average, and was about as often too wide as too narrow."], "caution": "Some of these results are doubtful; see the notes after them.", "structure": {"cell": {"a": 5.347, "b": 7.047, "c": 9.115, "alpha": 109.28, "beta": 99.78, "gamma": 97.86}, "sites": [["Sr", "2i", 0.2425, 0.1932, 0.4335], ["Fe", "2i", 0.1608, 0.8387, 0.0499], ["P", "2i", 0.1079, 0.5696, 0.2631], ["P", "2i", 0.3502, 0.0345, 0.8026], ["O", "2i", 0.0684, 0.4003, 0.1021], ["O", "2i", 0.1014, 0.4715, 0.6468], ["O", "2i", 0.1158, 0.9659, 0.8711], ["O", "2i", 0.1222, 0.7799, 0.2475], ["O", "2i", 0.2468, 0.0052, 0.6289], ["O", "2i", 0.3429, 0.559, 0.3811], ["O", "2i", 0.4395, 0.0963, 0.1876], ["O", "2i", 0.4974, 0.7506, 0.0832]], "relaxed_in": "r²SCAN+U (U = 2.5 eV on Fe)", "starting_structure": "a calculated one from the Alexandria database"}, "values": {"magnetic_order": "antiferromagnetic", "kind_of_order_is_decided_in_this_method": true, "net_moment_μB_per_formula_unit": 0.0, "site_moments_μB": {"Fe": [3.9, -3.9], "O1": [0.04, -0.04], "O2": [0.37, -0.37], "O4": [0.08, -0.08], "O6": [0.29, -0.29], "O7": [0.07, -0.07], "O8": [0.12, -0.12]}, "list_of_orders": [{"order": "the ground state's order (spins opposed in all of the Fe–Fe pairs at 3.29 Å, none at 4.42 Å, all at 4.55 Å and all at 7.82 Å)", "energy_meV_per_magnetic_atom": -28}, {"order": "spins opposed in none of the Fe–Fe pairs at 3.29 Å, none at 4.42 Å, all at 4.55 Å and all at 7.82 Å", "energy_meV_per_magnetic_atom": -27}, {"order": "spins opposed in all of the Fe–Fe pairs at 3.29 Å, none at 4.42 Å, all at 4.55 Å and none at 7.82 Å", "energy_meV_per_magnetic_atom": -23}, {"order": "spins opposed in none of the Fe–Fe pairs at 3.29 Å, all at 4.42 Å, all at 4.55 Å and none at 7.82 Å", "energy_meV_per_magnetic_atom": -22}, {"order": "parallel spins", "energy_meV_per_magnetic_atom": 0}]}, "ground_state": {"method": "r²SCAN+U", "program": "dft", "energy_above_hull_meV_per_atom": 136}, "notes_on_the_results": {"notes": ["By their coarse meshes of k-points, the list's energies can be several meV off.", "Spins are opposed in all of the Fe–Fe pairs at 3.29 Å and in none at 4.40 Å. The spins form (101) layers 1.7 to 2.3 Å apart, two up and two down.", "This is the lowest state found from 17 collinear starts. The list's distances and energies, per Fe, are from rougher runs with fewer k-points, on the structure relaxed from parallel spins. With the two compared states relaxed and with the full k-points, this state lies 32 meV per Fe below parallel spins. The list leaves out further states, from −19.6 up.", "The electrons with a U may settle in several states, and this is the lowest that a search found in this cell."]}}